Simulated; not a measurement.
{"formula": "MgTaIrZn", "space_group": "F-43m", "property": "spin–orbit splittings at the band edges", "method": {"name": "r²SCAN with spin–orbit coupling", "program": "dft", "known_error": "In our tests on 11 semiconductors with no atom heavier than tellurium, r²SCAN's split-off energies were typically 5% under the measured ones (in Carrier and Wei, arXiv:cond-mat/0403409), while its gaps are usually too narrow, and its spin splittings have had only one test against measurement (Sakano et al., arXiv:1205.3005)."}, "notes": ["The bands, and so the gap, were made self-consistent with spin–orbit coupling, with no atom moved.", "Coordinates of k are in the reciprocal axes of the conventional cell.", "The remaining notes are on the crystal's structure and ground state.", "In an intermetallic compound, boride, carbide or silicide of a transition metal, the gap in r²SCAN can be too wide as well as too narrow."], "caution": "Some of these results are doubtful; see the notes after them.", "values": {"r²SCAN_gap_without_the_coupling_eV": 0.09, "r²SCAN_gap_with_the_coupling_eV": 0.1, "valence_top_at": "near k = (0.49, 0.49, 0.49)", "conduction_bottom_at": "X", "valence_spin_splitting_meV": 14, "valence_spin_splitting_coefficient_α_eV_Å": 0.29, "conduction_spin_splitting_meV": 0, "conduction_spin_splitting_coefficient_α_eV_Å": 0.16}, "structure": {"cell": {"a": 6.286}, "sites": [["Mg", "4a", 0, 0, 0], ["Ta", "4b", 0.5, 0.5, 0.5], ["Ir", "4c", 0.25, 0.25, 0.25], ["Zn", "4d", 0.75, 0.75, 0.75]], "relaxed_in": "r²SCAN", "starting_structure": "a calculated one from the Open Quantum Materials Database"}, "ground_state": {"method": "r²SCAN", "program": "dft", "energy_above_hull_meV_per_atom": 98, "magnetic_order": "none"}, "notes_on_the_results": {"notes": ["r²SCAN's gap with the coupling, 0.10 eV, is well under HSE06's with spin–orbit coupling, 0.36, which can make the spin splittings many times too large.", "Without the coupling, neither edge is a threefold level that lies clear of the other bands, so no split-off energy is given.", "Spins at the valence edge: the band's two branches lie 14 meV apart. The edge lies 0.024 Å⁻¹ from L, where time reversal makes them meet, and 3.3 meV higher than the band there. Near L they part by 2αk, with a linear coefficient α of 0.29 eV Å along [1 1 1] and next to nothing across it. The two branches carry next to no spin.", "Spins at the conduction edge: the band's two branches lie within 1 meV of each other. Near X they part by 2αk, with a linear coefficient α of 0.16 eV Å across [1 0 0] and next to nothing along it. The spins turn the opposite way to k as k goes round the point, in Dresselhaus's pattern. Their component along any one axis makes up at most 50% of their squared length, with each direction of k weighted by its splitting squared. The points that are equivalent to it, or nearly, have other axes, and over them all the share is 33%. Rashba's pattern makes up 0% of the spins' squared length, with the same weights."]}, "run_times": {"this_property": ["r²SCAN+SOC single point with band energies (4 atoms, 6×6×6 k-mesh, with a search for the band edges over many further k-points): 12 s on 4 vCPUs (Intel Xeon)."]}}